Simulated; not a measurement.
{"formula": "MgPd3Pt6", "space_group": "P2_1/m", "property": "plasma frequency and Fermi velocity", "method": {"name": "r²SCAN", "program": "The DFT code and BoltzTraP2 26.3.1", "known_error": "In our tests on 28 metals, its plasma frequencies missed the measured ones by 13% in the median and were mostly too high, most of all in the magnets Fe and FeSn, at 1.7 and 2.6 times the measured."}, "caution": "Some of these results are doubtful; see the notes after them.", "structure": {"cell": {"a": 8.783, "b": 3.931, "c": 8.768, "beta": 90.17}, "sites": [["Mg", "2e", 0.1074, 0.25, 0.0546], ["Pd", "2e", 0.2985, 0.25, 0.651], ["Pd", "2e", 0.5034, 0.25, 0.2502], ["Pd", "2e", 0.8978, 0.25, 0.4501], ["Pt", "2e", 0.0019, 0.25, 0.7553], ["Pt", "2e", 0.1986, 0.25, 0.3488], ["Pt", "2e", 0.3987, 0.25, 0.9507], ["Pt", "2e", 0.5987, 0.25, 0.5526], ["Pt", "2e", 0.7038, 0.25, 0.8499], ["Pt", "2e", 0.806, 0.25, 0.1452]], "relaxed_in": "r²SCAN", "starting_structure": "a calculated one from the Alexandria database"}, "values": {"plasma_frequency_eV": null, "rms_fermi_velocity_1e5_m_per_s": null, "resistivity_times_mean_free_path_1e-16_ohm_m2": null}, "ground_state": {"method": "r²SCAN", "program": "dft", "energy_above_hull_meV_per_atom": 41, "magnetic_order": "none"}, "notes_on_the_results": {"notes": ["The sums over the Fermi surface are at 300 K, without spin–orbit coupling. The plasma frequency is Drude's, unscreened. All electrons are taken to have one mean free path λ, which isn't calculated. Correlations that make electrons heavier are left out. The figures below failed a check, so they are only a guide, and aren't given as values.", "The plasma frequency is 3.92 eV along b, 3.63 at 20° from the normal to the bc plane and 2.92 at 20° from c, with a root mean square of 3.52. The root-mean-square velocity is 2.48 × 10⁵ m/s. On their own k-mesh, these sums have 1.17 states per eV and atom at the Fermi level.", "The resistivity times λ is 9.62 × 10⁻¹⁶ Ω m² along b, 10.8 at 12° from the normal to the bc plane and 15.0 at 12° from c, with a harmonic mean of 11.4.", "These figures aren't quite converged: between the two densest k-meshes that were used, the lowest, the middle and the highest plasma frequency differ by 0.06, 0.18 and 0.21 eV, and their root mean square by 4%.", "These figures fail our check of the slopes at some points, where the interpolated ones are about 8% too shallow."]}, "run_times": {"this_property": ["r²SCAN single point with band energies, 40 runs (20 atoms, 168 k-points): from 30 s (bands at 80 k-points) to 2.6 min (bands at 480 k-points) on 16 vCPUs, summing to 52 min.", "BoltzTraP2, band interpolation and Boltzmann transport, 4 runs (20 atoms): from 4 s (16 bands, 80 irreducible k-points) to 16 s (18 bands, 1,388 irreducible k-points) on 4 vCPUs (AMD EPYC), summing to 33 s.", "BoltzTraP2, band interpolation and Boltzmann transport, 2 runs (20 atoms, 20 bands): 41 s (3,842 irreducible k-points) and 6.7 min (10,848 irreducible k-points) on 32 vCPUs.", "Together these used 18 vCPU-hours."]}}